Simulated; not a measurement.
{"formula": "ReO2F3", "space_group": "P2_1/c", "property": "surface energy and band edges", "of": {"face": "(1 0 -4)", "termination": "OF (out of ReO2F2), with ReOF (out of ReO2F2) at 1.19 Å and F at 1.41 Å beneath it as cut"}, "method": {"name": "r²SCAN+rVV10 on a slab, with HSE06 for the band edges that are marked so", "program": "dft", "known_error": "In our tests on ten faces, ionisation energies were on average 0.4 eV off in HSE06 and 0.8 in r²SCAN, and up to 1.1 and 1.7 too low (MgO), and seven faces' affinities 0.3 and 0.4 eV off on average, and up to 0.9 and 1.2; the surface energy is untested."}, "notes": ["Layers, chains or molecules can stay where the learned potential left them, with forces under the limit, so the outer atoms' moves are unsure.", "The cut isn't flat, but goes round some atoms.", "The cut breaks no bond between nearest neighbours.", "The slab is bare and stoichiometric. A learned potential (PET-OMat) chose its cut and starting positions, from which r²SCAN+rVV10 relaxed it, with its middle held. A reconstruction may have been missed.", "The remaining notes are on the crystal's structure and ground state.", "The gap of a halide in r²SCAN+rVV10 is typically 25 to 35% too narrow, by our tests.", "With spin–orbit coupling a gap in r²SCAN+rVV10 is usually too narrow, so it needn't be nearer the real one than the gap without."], "structure": {"cell": {"a": 5.363, "b": 4.817, "c": 12.336, "beta": 99.04}, "sites": [["Re", "4e", 0.1813, 0.2208, 0.3682], ["O", "4e", 0.2444, 0.0882, 0.9826], ["O", "4e", 0.3432, 0.5716, 0.9024], ["F", "4e", 0.0445, 0.0408, 0.2125], ["F", "4e", 0.1332, 0.6002, 0.1098], ["F", "4e", 0.4038, 0.1199, 0.7883]], "relaxed_in": "r²SCAN+rVV10", "starting_structure": "a calculated one from the Materials Project", "slab": {"atoms": 144, "thickness_A": 17.0, "surface_cell": {"a": 4.82, "b": 23.0, "gamma": 90.0}}}, "values": {"surface_energy_J_per_m2": 0.17, "ionisation_energy_eV": 9.51, "electron_affinity_eV": 5.42, "ionisation_energy_hse06_eV": 10.39, "electron_affinity_hse06_eV": 5.1, "gap_at_face_eV": 4.1, "tensile_surface_stress_averaged_over_directions_N_per_m": 0.0, "outer_atoms_move_out_from_slab_middle_A": {"O": -0.02, "F": 0.01}}, "ground_state": {"method": "r²SCAN+rVV10", "program": "dft", "energy_above_hull_meV_per_atom": 0, "magnetic_order": "none"}, "notes_on_the_results": {"notes": ["The values leave out spin–orbit coupling, which takes the crystal's gap from 4.10 to 3.94 eV, and can move both band edges.", "Another cut of this face gives 0.17 J/m²."]}, "run_times": {"this_property": ["The learned potential PET-OMat, first guess at the structure, which DFT may not use (24 atoms): 14 s on 4 vCPUs (AMD EPYC).", "The learned potential PET-OMat, screening and relaxations of candidate slabs, 4 runs: from 87 s (at most 128 atoms, 1 face) to 13 min (at most 128 atoms, 14 faces) on 16 vCPUs (AMD EPYC), summing to 29 min.", "r²SCAN+rVV10 relaxation in a fixed cell, 8 runs (cell with vacuum): from 9 s (24 atoms, 12 k-points, 5 steps) to 78 s (96 atoms, 4 k-points, 7 steps) on 16 vCPUs (AMD EPYC), summing to 5.2 min.", "r²SCAN+rVV10 single point, 11 runs: from 5 s (24 atoms, 20 k-points, cell with vacuum) to 57 s (96 atoms, 5 k-points, cell with vacuum) on 16 vCPUs, summing to 4.6 min.", "r²SCAN+rVV10 single point, 4 runs: from 17 s (24 atoms, 9 k-points, cell with vacuum) to 34 s (48 atoms, 3 k-points, cell with vacuum) on 4 vCPUs (Intel Xeon), summing to 92 s.", "r²SCAN+rVV10 single point with band energies, 4 runs (cell with vacuum): from 33 s (48 atoms, 20 k-points, bands at 38 k-points) to 2.1 min (144 atoms, 5 k-points, bands at 14 k-points) on 16 vCPUs (AMD EPYC), summing to 4.8 min.", "r²SCAN+rVV10 single point with band energies, 2 runs (24 atoms, bands at 1 k-point): 18 s (18 k-points) and 23 s (24 k-points) on 4 vCPUs (Intel Xeon).", "HSE06 single point with band energies (24 atoms, 18 k-points, bands at 5 k-points): 24 s on 16 vCPUs (AMD EPYC).", "HSE06 single point, 4 runs (cell with vacuum): from 13 s (24 atoms, 9 k-points) to 4.1 min (96 atoms, 3 k-points) on 16 vCPUs, summing to 8.1 min.", "Together these used 14 vCPU-hours.", "These runs were for 4 cuts of its faces together."]}}